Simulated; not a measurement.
{"formula": "Bi3SbS6", "space_group": "P2_1/m", "property": "large polarons", "method": {"name": "r²SCAN+rVV10, by Fröhlich's model and Feynman's solution of it, from the band masses, the Born charges and the vibrations at Γ, with the response to a field in r²SCAN", "program": "dft", "known_error": "In our tests on six simple semiconductors and halides, the electrons' coupling lay within 20% of the value that follows from measurements in five (listed by Devreese, arXiv:cond-mat/0004497) and was half of it in CuCl (whose measured phonon we took from memory), and holes, edges of d or f bands and compounds of Pb, Bi or Po weren't tested."}, "notes": ["Spin–orbit coupling is left out. Where an edge is made of the levels of Bi or Sb, other than s levels, it can change that carrier's mass severalfold, and the other values change with the mass.", "Masses are in electron masses, at the polar phonons' energy from each band edge, and α is the Fröhlich coupling. The model leaves out short-range forces, which can trap a carrier whatever its α.", "Here k is in the reciprocal vectors of the cell that is given.", "The remaining notes are on the crystal's structure and ground state.", "Without spin–orbit coupling, the gap in r²SCAN+rVV10 of a compound of Pb, Bi or Po can be far wider than the real one, as it is in PbTe and Bi₂Te₃.", "With spin–orbit coupling a gap in r²SCAN+rVV10 is usually too narrow, so it needn't be nearer the real one than the gap without."], "caution": "Some of these results are doubtful; see the notes after them.", "structure": {"cell": {"a": 11.704, "b": 3.963, "c": 11.736, "beta": 107.53}, "sites": [["Bi", "2e", 0.0379, 0.25, 0.335], ["Bi", "2e", 0.4245, 0.25, 0.8485], ["Bi", "2e", 0.6555, 0.25, 0.571], ["Sb", "2e", 0.8138, 0.25, 0.0152], ["S", "2e", 0.0436, 0.25, 0.8898], ["S", "2e", 0.2293, 0.25, 0.2636], ["S", "2e", 0.3933, 0.25, 0.0678], ["S", "2e", 0.4298, 0.25, 0.6042], ["S", "2e", 0.7494, 0.25, 0.2005], ["S", "2e", 0.8746, 0.25, 0.5114]], "relaxed_in": "r²SCAN+rVV10", "starting_structure": "a calculated one from the Alexandria database"}, "values": {"electron_frohlich_coupling": 0.95, "electron_polaron_binding_meV": 24, "electron_polaron_mass_m_e": 0.33, "hole_frohlich_coupling": 1.86, "hole_polaron_binding_meV": 47, "hole_polaron_mass_m_e": 1.5, "mean_longitudinal_polar_phonon_meV": 25}, "ground_state": {"method": "r²SCAN+rVV10", "program": "dft", "energy_above_hull_meV_per_atom": 32, "magnetic_order": "none"}, "notes_on_the_results": {"notes": ["ε∞ is 11.48 and ε₀ is 68.4, and 1/ε∞ − 1/ε₀, as a mean over directions, is 0.0705. The longitudinal polar modes that screen most lie between 13 and 35 meV.", "Electrons, at a point near k = (0.21, 0, −0.06): the conductivity mass is 0.27, and α uses ⟨√m⟩² = 0.31. Summed over the polar modes, α is 0.95, and with a mean phonon of 25 meV the length √(ħ/2mω) is 22.4 Å. The polaron is bound by 23.9 meV, and its mass is 0.33. With the band's anisotropy, the coupling is taken to add to the polaron's mass as α = 1.11 would in a round band. By direction and band, the masses run from about 0.14 to 0.68 or more, so one mass stands for them only roughly.", "Holes, at a point near k = (0.46, 0.18, −0.42): the conductivity mass is 0.95, and α uses ⟨√m⟩² = 1.2. Summed over the polar modes, α is 1.86, and with a mean phonon of 25 meV the length √(ħ/2mω) is 11.6 Å. The polaron is bound by 46.9 meV, and its mass is 1.5. With the band's anisotropy, the coupling is taken to add to the polaron's mass as α = 2.45 would in a round band. By direction and band, the masses run from about 0.45 to 4.7 or more, so one mass stands for them only roughly.", "The lowest vibration at Γ, at 15 cm⁻¹, is too near zero to tell whether the crystal would distort.", "With so narrow a calculated gap, ε∞ and a light band's mass can be far off, and the polarons' values with them."]}, "run_times": {"this_property": ["r²SCAN+rVV10 finite-difference Γ-point phonons with their ground state, 2 runs (20 atoms): 6.9 min (48 k-points) and 22 min (192 k-points) on 16 vCPUs (AMD EPYC).", "r²SCAN DFPT permittivity and Born charges with their ground state (20 atoms, 48 k-points, further k-points of its own for the field's response): 11 min on 4 vCPUs (Intel Xeon 6975P-C).", "r²SCAN+rVV10 single point with band energies, 5 runs (20 atoms, 18 k-points): from 8 s (bands at 33 k-points) to 49 s (bands at 393 k-points) on 16 vCPUs (AMD EPYC), summing to 1.9 min.", "r²SCAN+rVV10 single point with band energies, 2 runs (20 atoms, 18 k-points, bands at 1 k-point): 12 to 13 s each on 4 vCPUs (AMD EPYC).", "Together these used 9.0 vCPU-hours."]}}